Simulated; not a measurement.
{"formula": "SrMg2Pt", "space_group": "Cmcm", "property": "optical response and colour of a metal", "method": {"name": "r²SCAN", "program": "dft", "known_error": "In our tests on 21 metals, its reflectance near 633 nm missed the measured one by 4 percentage points in the median, but by 19 to 28 in copper, TiN and AuAl₂, and in an earlier test by 38 in VN."}, "notes": ["The spectrum is that of independent particles, without local fields or spin–orbit coupling. The free electrons' damping isn't calculated, but taken as 0.1 eV. The transitions between bands are smeared by 0.1 eV, and their lifetimes, which would smooth peaks and dips, are left out.", "A reflectance is a flat surface's at normal incidence, and the colour is that of its mirror reflection in daylight. They and ε are means over polarisations. The film is free-standing and has that mean ε, and the sunlight is AM1.5G. The sphere is far smaller than the wavelength, and a value for a range is a mean over photon energy. The dip is the lowest clear local minimum from 390 to 750 nm, and its place is only rough.", "The lowest plasmon is taken as the first energy at which ε₁ rises through zero with an ε₂ under 2, or under 5 if that zero is sharp. The strongest peak of energy loss can lie far higher."], "values": {"unscreened_plasma_energy_of_free_electrons_eV": 4.28, "least_unscreened_plasma_energy_over_polarisations_eV": 3.48, "polarisation_of_plasmon_and_onset": "along c", "lowest_plasmon_eV": 7.48, "interband_onset_eV": null, "reflectance_percent": {"450 nm": 52, "550 nm": 56, "633 nm": 65, "650 nm": 67}, "permittivity_at_633_nm": {"ε1": -9.1, "ε2": 9.5}, "dip_in_reflectance": {"wavelength_nm": 420, "reflectance_percent": 43}, "interband_ε2": {"0.5 eV": 66, "0.75 eV": 45, "1 eV": 27, "1.25 eV": 20, "1.5 eV": 17, "2 eV": 8.8, "3 eV": 6.8, "5 eV": 2.6}, "plasmonic_quality_−ε1/ε2_at_633_nm": 0.96, "colour_CIELAB": {"L*": 81, "a*": 2, "b*": 6, "C*": 6}, "sunlight_absorbed_by_an_opaque_piece_percent": 34, "daylight_through_a_10_nm_film_percent": 41, "width_of_hyperbolic_range_eV": 0.0, "absorption_of_a_small_sphere_in_water_um2_per_um3": {"400 to 700 nm": 31, "700 to 1350 nm": 5.8}, "mean_interband_ε2_from_800_to_2500_nm": 32}, "structure": {"cell": {"a": 4.34, "b": 11.297, "c": 8.13}, "sites": [["Sr", "4c", 0, 0.0514, 0.25], ["Mg", "8f", 0, 0.3296, 0.0618], ["Pt", "4c", 0, 0.7691, 0.25]], "relaxed_in": "r²SCAN", "starting_structure": "a calculated one from the Materials Cloud three-dimensional crystals database, as copied in the data set Massive Atomic Diversity"}, "ground_state": {"method": "r²SCAN", "program": "dft", "energy_above_hull_meV_per_atom": 0, "magnetic_order": "none"}, "notes_on_the_results": {"notes": ["The free electrons' plasma energy is 4.28 eV (4.1 along a, 3.5 along b and 5.1 along c). The plasmon is given for light polarised along c, where the crystal conducts best. With the transitions between bands, the lowest plasmon lies at 7.48 eV, where that polarisation's ε₁ rises through zero and ε₂, with the free electrons' part, is 1.4. By axis, the lowest plasmons are: none under 8 eV along a, none under 8 eV (a zero at 3.78 eV is too damped) along b and 7.48 eV along c.", "For light polarised along c, the ε₂ of the transitions between bands is already over 1 at 0.3 eV, the lowest energy that is looked at, so no onset is given. A clear window, in which it stays under 1 just above the plasmon, is looked for only where the plasmon lies under 5 eV.", "At 633 nm, by axis, ε is −11 + 12i along a, −4.9 + 7.4i along b and −12 + 9.1i along c. Depending on the polarisation, it reflects 68% along a, 55% along b and 73% along c, a contrast of 18 points.", "Between 0.5 and 5 eV, a small sphere of it in water absorbs with its most prominent peak at 4.64 eV, where its cross-section for each volume is 144 μm² per μm³ and ε is −2.3 + 2.4i for the polarisation that absorbs most. The sphere's plasmon needs ε₁ near −3.5 and a small ε₂.", "From 7.49 eV to 8 eV, the highest that is looked at, ε₁ is negative for one polarisation and positive for another, and that is the widest of several such stretches. But to count as hyperbolic it has to be larger in size than ε₂ in both, and no such range is 0.05 eV wide. Within that stretch it comes nearest at 7.88 eV, where ε is −0.06 + 1.6i along a, −0.37 + 2.0i along b and 0.15 + 1.6i along c."]}, "run_times": {"this_property": ["r²SCAN single point with independent-particle optics (8 atoms, 288 k-points, 76 empty bands): 11 min on 4 vCPUs (AMD EPYC)."]}}